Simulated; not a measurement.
{"formula": "PtCu2Sn4", "space_group": "R-3m", "property": "relaxed structure and formation energy", "method": {"name": "r²SCAN", "program": "our DFT code", "known_error": "On alloys and other crystals with few anions or none in our tests, it missed measured formation enthalpies by 0.05 eV per atom and volumes by 1.5% on average. Its competing phases and elements may have used any of our builds. Put on one zero, their energies agreed within 0.13 meV per atom in nine of ten, but about one magnetic run in fifty ended in another state."}, "notes": ["A learned potential took the relaxation's first steps, and DFT finished it. No distortion of lower symmetry was looked for, except any that an order of spins or orbitals brings, so the crystal may be unstable against one.", "The values with spin–orbit coupling rest on a further run, with no atom moved. All the others leave it out. In our tests on six compounds, our DFT code and VASP differed by 0.01 eV per atom on average in the coupling's effect on the formation energy.", "The hull is built from a list of measured and predicted phases of these elements, in the same method. Most of those were relaxed by a learned potential and then loosely by DFT, which in a few left the potential's cell as it was.", "In our tests the cohesive energies of 22 transition metals missed by 0.4 eV per atom on average, and a compound carries its elements' errors in proportion.", "The states at the Fermi level are averaged over about 0.1 eV.", "A label such as Sn1 counts that element's sites, in the structure's order.", "The formation energy is relative to fcc Pt, fcc Cu and grey Sn.", "Our list of phases has no other structure of this formula, so none was compared.", "r²SCAN puts grey tin, the reference for Sn, about 0.1 eV per atom too far below white tin, the metal (against the real difference in Mehl et al., arXiv:2010.07168). So a metal's formation energy can be about 0.1 eV too high for each Sn atom, as our fit to measured intermetallics also finds, with a wide scatter. That changes its energy above the hull only where elemental Sn is a competing phase."], "structure": {"cell": {"a": 4.288, "c": 26.976}, "sites": [["Pt", "3a", 0, 0, 0], ["Cu", "6c", 0, 0, 0.0975], ["Sn", "6c", 0, 0, 0.1999], ["Sn", "6c", 0, 0, 0.379]], "relaxed_in": "r²SCAN", "before_relaxation": {"source": "a calculated one from the Alexandria database", "space_group": "R-3m", "cell": {"a": 4.347, "c": 27.197}, "sites": [["Pt", "3a", 0, 0, 0], ["Cu", "6c", 0, 0, 0.0974], ["Sn", "6c", 0, 0, 0.2003], ["Sn", "6c", 0, 0, 0.3788]]}}, "values": {"formation_energy_eV_per_atom": -0.14, "energy_above_hull_meV_per_atom": 48, "cohesive_energy_eV_per_atom": 3.93, "band_gap_eV": 0.0, "states_at_fermi_level_per_eV_per_atom": 0.35, "unenhanced_sommerfeld_coefficient_mJ_per_K2_per_mol_of_atoms": 0.83, "density_g_per_cm3": 9.24, "volume_Å3_per_atom": 20.45, "magnetic_order": "none", "formation_energy_with_spin_orbit_eV_per_atom": -0.129, "band_gap_with_spin_orbit_eV": 0.0, "states_at_fermi_level_with_spin_orbit_per_eV_per_atom": 0.35, "dimensions_of_bonding": 3, "is_polar": false, "nearest_neighbours_Å": {"Pt–Cu": 2.63, "Cu–Sn": 2.66, "Pt–Sn": 2.76}, "neighbours": {"Pt": "2 Cu at 2.63 Å and 6 Sn at 2.76 Å", "Cu": "1 Pt at 2.63 Å and 7 Sn (3 at 2.66, 1 at 2.76 and 3 at 2.84 Å)", "Sn1": "4 Cu (3 at 2.66 and 1 at 2.76 Å) and 6 Sn (3 at 3.06 and 3 at 3.43 Å)", "Sn2": "3 Pt at 2.76 Å, 3 Cu at 2.84 Å and 6 Sn (3 at 3.43 and 3 at 3.49 Å)"}, "lowest_mixture_of_other_formulas": [{"formula": "PtSn2", "space_group": "Fm-3m", "share_of_atoms": 0.429, "formation_energy_eV_per_atom": -0.438, "structure_is_from": "the Materials Project"}, {"formula": "Cu", "share_of_atoms": 0.286}, {"formula": "Sn", "share_of_atoms": 0.286}], "energy_above_that_mixture_meV_per_atom": 48}, "notes_on_the_results": {"notes": ["No lower state came from starting with parallel spins."]}, "run_times": {"relaxation_and_ground_state": ["The learned potential PET-MAD, first guess at the structure, which DFT may not use (7 atoms): 11 s on 4 vCPUs (AMD EPYC).", "Our DFT code, r²SCAN single point, 5 runs (7 atoms): from 7 s (256 k-points, light settings) to 15 s (722 k-points) on 4 vCPUs (AMD EPYC), summing to 53 s.", "Our DFT code, r²SCAN relaxation (7 atoms, 338 k-points, 5 steps): 19 s on 4 vCPUs (AMD EPYC).", "Our DFT code, r²SCAN single point with band energies (7 atoms, 392 k-points, bands at 156 k-points): 21 s on 4 vCPUs (AMD EPYC).", "Our DFT code, r²SCAN single point with density of states (7 atoms, 196 k-points, 1,568-point k-mesh for the density of states): 14 s on 4 vCPUs (AMD EPYC).", "Our DFT code, r²SCAN+SOC single point with density of states (7 atoms, 196 k-points, 1,568-point k-mesh for the density of states): 22 s on 16 vCPUs (AMD EPYC).", "Together these used 14 vCPU-minutes."]}}